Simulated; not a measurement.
{"material": "Nb₂Se₃ on 3C-SiC(110)", "family": "contacts to silicon carbide", "design": {"semiconductor": "3C-SiC", "face": "(110)", "contact": "Nb2Se3"}, "method": "Our DFT code. The contact is strained by up to 7% to fit the semiconductor's face, in up to eight orientations. For each, the learned potential PET-MAD searches where the two crystals end and how their outer atoms lie. Cells are ranked by its interface energy plus its energy for straining 1 nm of the contact. The lowest four, of those within 0.4 J/m² of the lowest, are relaxed in r²SCAN with PAW at 480 eV. Each alternates semiconductor and contact, with no vacuum and two interfaces, which are searched separately. Unless the face is polar, its barrier is the mean of the two. The electrostatic potential in the semiconductor's middle places the bulk's HSE06 band edges against r²SCAN's Fermi level, and the result is the mean over the cells. A cell's k-mesh is shifted to leave out the zone's centre and its other high-symmetry points, so that r²SCAN's narrow gap holds the Fermi level back less. VASP supplied the edges' small steps from the k-mesh to the true extrema, and the valence edge's rise by spin–orbit coupling.", "check_against_measurements": {"summary": "This method failed its comparison with measurements on such contacts. Against 8 published barriers of cleanly laid or reacted contacts on bare 6H-SiC, it was 0.39 eV off (root mean square), and 0.18 eV too high on average. Seven more, on oxygen-covered 3C-SiC, were 0.71 eV too low. Over all 15, the difference between two contacts was 0.51 eV off, which is worse than the 0.41 eV of predicting none, and had the right sign in only 12 of 23 pairs that differ by 0.2 eV or more. Most compounds, and interface energies, are unchecked. The calculated gaps are 0.11 to 0.14 eV under the measured ones in Hara's thesis (Kyoto University). So these values are this method's, and aren't known to be a real contact's.", "properties": {}}, "no_result": "1 of its 1 searches gave no sound cell, as atoms overlapped or sank too deep into the semiconductor, no metal was left, or their runs were lost.", "run_times": ["structure search with the learned potential PET-MAD, 2 runs (202 atoms): 907 to 933 s each on 16 vCPUs (AMD EPYC)."]}